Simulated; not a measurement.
{"formula": "In3AlP4", "space_group": "P-43m", "property": "point defect", "of": {"defect": "Al vacancy"}, "method": {"name": "HSE06 supercell at one k-point, with the atoms held where r²SCAN left them after a search in PBEsol, and corrected for its size", "program": "VASP 6.6.1, with our DFT code for the band gap and the permittivities, and pydefect 0.10.1 for the correction", "known_error": "This sort of defect wasn't checked systematically, but donors' levels deeper than 0.1 eV were 0.3 eV from measured ones on average, and anion vacancies' 0.5 eV."}, "notes": ["At a charge of −1 or above, the vacancy's holes can bond the anions around it in many ways. So further starting structures brought those anions together, or moved one towards the empty site. The most promising new structures, if any, were also relaxed in r²SCAN, and count where it finds them clearly lower. A still lower one isn't ruled out.", "The remaining notes are on the crystal's structure and ground state.", "The gap in r²SCAN is typically 20 to 30% too narrow, by our tests."], "caution": "Some of these results are doubtful; see the notes after them.", "structure": {"cell": {"a": 5.793}, "sites": [["In", "3c", 0, 0.5, 0.5], ["Al", "1a", 0, 0, 0], ["P", "4e", 0.2386, 0.2386, 0.2386]], "relaxed_in": "r²SCAN", "starting_structure": "a calculated one from the Alexandria database"}, "values": {"host_band_gap_eV": 2.0, "stable_charges": [3, 1, -3], "transition_levels": [{"charges": "+3/+1", "above_valence_band_eV": 0.51, "below_conduction_band_eV": 1.5}, {"charges": "+1/-3", "above_valence_band_eV": 1.28, "below_conduction_band_eV": 0.72}]}, "ground_state": {"method": "r²SCAN", "program": "our DFT code", "energy_above_hull_meV_per_atom": 9, "magnetic_order": "none"}, "notes_on_the_results": {"notes": ["Charges from +3 to −3 were calculated, in a supercell of 48 atoms whose images lie 10.0 Å apart. There, at one mean-value k-point, away from Γ, VASP relaxed 42 defect structures with PBEsol, and then, with r²SCAN, the best at each charge that the defect held. A relaxation stops, often at its first step in the second functional, once it is predicted to gain under 4 meV more in the first or 8 meV in the second, and that gain is counted. One that runs out of steps may have up to 50 meV left. The size correction (after Kumagai and Oba) uses a static permittivity of 11.7.", "VASP then ran HSE06 on seven of the defect's structures and on the perfect cell, with the atoms held. Those are the states that were stable in r²SCAN or might become so, and the hybrid hasn't tested any other charge. The valence-band top is the perfect cell's highest level, moved by r²SCAN's step from its k-point to the true top, and the gap of 2.0 eV is HSE06's by our DFT code.", "As the Fermi level rises through the gap, the defect's charge goes from +3 to +1, then −3. (+3/+1) lies 0.51 eV above the valence-band top and 1.50 eV below the conduction-band bottom. It takes more than one electron at once (negative U), and there the charge +2 lies 0.28 eV higher. (+1/−3) lies 1.28 eV above the valence-band top and 0.72 eV below the conduction-band bottom. It takes more than one electron at once (negative U), and there the charge 0 lies 0.13 eV higher, −1 lies 0.37 eV higher and −2 lies 0.20 eV higher.", "Counting from the valence-band top, the study from r²SCAN's energies, in the same gap, has (+3/+1) at 0.38 eV; (+1/−3) at 1.23 eV.", "At a charge of −3, its 4 nearest P (at first 2.39 Å away) move about 0.1 Å inwards. At a charge of +1, one P atom nearby moves 2.5 Å, into the empty site, and then has 3 P at 2.27 Å. At a charge of +3, one P atom nearby moves 2.4 Å, into the empty site, and then has 3 P at 2.26 Å.", "At a charge of +1 and +3 it has in effect become P on Al's site beside a vacancy of P. No barrier to that change was calculated, so a plain vacancy may persist, with other levels. Only the nearest neighbours are listed, so longer bonds may be left out."]}, "run_times": {"this_property": ["Our DFT code, r²SCAN single point (8 atoms, 54 k-points): 5 s on 4 vCPUs (AMD EPYC).", "Our DFT code, HSE06 single point with band energies (8 atoms, 54 k-points, bands at 1 k-point): 16 s on 16 vCPUs (AMD EPYC).", "Our DFT code, r²SCAN single point with band energies (8 atoms, 5×5×5 k-mesh, bands at 4 k-points): 6 s on 4 vCPUs (AMD EPYC).", "Our DFT code, r²SCAN DFPT Γ-point phonons, permittivity and Born charges with their ground state (8 atoms, 5×5×5 k-mesh, further k-points of its own for the field's response): 20 s on 16 vCPUs (AMD EPYC).", "pydefect, finite-size charge corrections, 52 runs: 1 to 3 s each on 4 vCPUs, summing to 2.0 min.", "Its runs, timed or not, include those on the perfect crystal, and the semilocal search for the defect's structures."]}}